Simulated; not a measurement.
{"formula": "ZrTi2O6", "space_group": "Cm", "property": "shifts of the vibrations at Γ with pressure", "method": {"name": "harmonic modes at Γ, from force constants by perturbation theory in r²SCAN, in cells with 2% less and more volume, with the shape and atoms relaxed", "program": "The DFT code, with our own scripts for the modes and their slopes", "known_error": "In our tests on 14 insulators without moments, half of 62 measured slopes, all under 10 cm⁻¹ per GPa, were met within 0.4, and nine in ten within 1.1."}, "notes": ["A Grüneisen parameter is −d ln ν/d ln V, and a slope is that times the frequency over the bulk modulus, both at zero pressure and 0 K.", "In our tests, two codes' Grüneisen parameters differed by up to 0.15 for lines above 170 cm⁻¹, and mostly by up to 0.4 for those from 90 to 150, and none under 90 was compared. For a line near 90 cm⁻¹ that pressure softens fast, they were −5.9 and −4.4.", "Polar modes are taken at their transverse frequencies.", "The cell's angles change too, so the axes' changes needn't add up to the volume's.", "The remaining notes are on the crystal's structure and ground state.", "In a wide-gap oxide of Ti, V, Nb, Ta, Mo or W, the gap in r²SCAN is typically 0 to 15% below the measured edge of absorption, by our tests."], "structure": {"cell": {"a": 9.819, "b": 3.653, "c": 6.625, "beta": 118.86}, "sites": [["Zr", "2a", 0, 0, 0], ["Ti", "2a", 0.1547, 0, 0.6007], ["Ti", "2a", 0.7991, 0, 0.3573], ["O", "2a", 0.2382, 0, 0.3471], ["O", "2a", 0.3344, 0, 0.8723], ["O", "2a", 0.6215, 0, 0.0568], ["O", "2a", 0.6812, 0, 0.5496], ["O", "2a", 0.9464, 0, 0.2632], ["O", "2a", 0.9913, 0, 0.6725]], "relaxed_in": "r²SCAN", "starting_structure": "a calculated one from the Alexandria database"}, "values": {"highest_mode_slope_cm-1_per_GPa": 4.0, "highest_mode_gruneisen_parameter": 0.87, "least_gruneisen_parameter_of_modes_from_50_cm-1": -1.25, "modes": [{"frequency_cm-1": 100, "symmetry": "A″", "allowed_in": "Raman and infrared", "gruneisen_parameter": 6.4, "slope_cm-1_per_GPa": 3.6, "kinetic_energy_and_motion": "Zr 61%, O 19%, Ti 19%"}, {"frequency_cm-1": 146, "symmetry": "A′", "allowed_in": "Raman and infrared", "gruneisen_parameter": -0.5, "slope_cm-1_per_GPa": -0.4, "kinetic_energy_and_motion": "O 47%, Zr 45%"}, {"frequency_cm-1": 194, "symmetry": "A″", "allowed_in": "Raman and infrared", "gruneisen_parameter": 1.13, "slope_cm-1_per_GPa": 1.2, "kinetic_energy_and_motion": "Ti 87%"}, {"frequency_cm-1": 199, "symmetry": "A′", "allowed_in": "Raman and infrared", "gruneisen_parameter": 1.54, "slope_cm-1_per_GPa": 1.7, "kinetic_energy_and_motion": "O 48%, Ti 48%"}, {"frequency_cm-1": 222, "symmetry": "A″", "allowed_in": "Raman and infrared", "gruneisen_parameter": -1.25, "slope_cm-1_per_GPa": -1.6, "kinetic_energy_and_motion": "O 81%, Ti 17%"}, {"frequency_cm-1": 243, "symmetry": "A′", "allowed_in": "Raman and infrared", "gruneisen_parameter": 0.56, "slope_cm-1_per_GPa": 0.8, "kinetic_energy_and_motion": "O 82%"}, {"frequency_cm-1": 253, "symmetry": "A′", "allowed_in": "Raman and infrared", "gruneisen_parameter": 1.94, "slope_cm-1_per_GPa": 2.8, "kinetic_energy_and_motion": "O 57%, Zr 29%"}, {"frequency_cm-1": 264, "symmetry": "A″", "allowed_in": "Raman and infrared", "gruneisen_parameter": -0.09, "slope_cm-1_per_GPa": -0.1, "kinetic_energy_and_motion": "O 72%, Ti 28%"}, {"frequency_cm-1": 283, "symmetry": "A′", "allowed_in": "Raman and infrared", "gruneisen_parameter": 1.01, "slope_cm-1_per_GPa": 1.6, "kinetic_energy_and_motion": "O 68%, Ti 24%"}, {"frequency_cm-1": 302, "symmetry": "A″", "allowed_in": "Raman and infrared", "gruneisen_parameter": 1.11, "slope_cm-1_per_GPa": 1.9, "kinetic_energy_and_motion": "O 99%"}, {"frequency_cm-1": 304, "symmetry": "A′", "allowed_in": "Raman and infrared", "gruneisen_parameter": 2.42, "slope_cm-1_per_GPa": 4.2, "kinetic_energy_and_motion": "O 43%, Ti 38%, Zr 18%"}, {"frequency_cm-1": 356, "symmetry": "A′", "allowed_in": "Raman and infrared", "gruneisen_parameter": 2.44, "slope_cm-1_per_GPa": 4.9, "kinetic_energy_and_motion": "O 70%, Ti 25%"}, {"frequency_cm-1": 387, "symmetry": "A′", "allowed_in": "Raman and infrared", "gruneisen_parameter": 1.6, "slope_cm-1_per_GPa": 3.5, "kinetic_energy_and_motion": "O 67%, Ti 31%; stretches Ti–O"}, {"frequency_cm-1": 403, "symmetry": "A′", "allowed_in": "Raman and infrared", "gruneisen_parameter": 1.24, "slope_cm-1_per_GPa": 2.8, "kinetic_energy_and_motion": "O 81%"}, {"frequency_cm-1": 423, "symmetry": "A′", "allowed_in": "Raman and infrared", "gruneisen_parameter": 1.08, "slope_cm-1_per_GPa": 2.6, "kinetic_energy_and_motion": "Ti 51%, O 43%; stretches Ti–O"}, {"frequency_cm-1": 456, "symmetry": "A″", "allowed_in": "Raman and infrared", "gruneisen_parameter": 1.54, "slope_cm-1_per_GPa": 4.0, "kinetic_energy_and_motion": "O 91%"}, {"frequency_cm-1": 493, "symmetry": "A′", "allowed_in": "Raman and infrared", "gruneisen_parameter": 1.03, "slope_cm-1_per_GPa": 2.9, "kinetic_energy_and_motion": "O 63%, Ti 36%"}, {"frequency_cm-1": 504, "symmetry": "A′", "allowed_in": "Raman and infrared", "gruneisen_parameter": 0.99, "slope_cm-1_per_GPa": 2.8, "kinetic_energy_and_motion": "O 91%"}, {"frequency_cm-1": 561, "symmetry": "A′", "allowed_in": "Raman and infrared", "gruneisen_parameter": 1.56, "slope_cm-1_per_GPa": 4.9, "kinetic_energy_and_motion": "O 92%; stretches Ti–O"}, {"frequency_cm-1": 563, "symmetry": "A″", "allowed_in": "Raman and infrared", "gruneisen_parameter": 1.89, "slope_cm-1_per_GPa": 6.0, "kinetic_energy_and_motion": "O 93%; stretches Ti–O"}, {"frequency_cm-1": 617, "symmetry": "A′", "allowed_in": "Raman and infrared", "gruneisen_parameter": 1.5, "slope_cm-1_per_GPa": 5.2, "kinetic_energy_and_motion": "O 93%; stretches Ti–O"}, {"frequency_cm-1": 691, "symmetry": "A′", "allowed_in": "Raman and infrared", "gruneisen_parameter": 0.97, "slope_cm-1_per_GPa": 3.8, "kinetic_energy_and_motion": "O 93%; stretches Ti–O"}, {"frequency_cm-1": 702, "symmetry": "A″", "allowed_in": "Raman and infrared", "gruneisen_parameter": 1.32, "slope_cm-1_per_GPa": 5.2, "kinetic_energy_and_motion": "O 97%; stretches Ti–O"}, {"frequency_cm-1": 807, "symmetry": "A′", "allowed_in": "Raman and infrared", "gruneisen_parameter": 0.87, "slope_cm-1_per_GPa": 4.0, "kinetic_energy_and_motion": "O 94%; stretches Ti–O"}], "bulk_modulus_GPa": 177, "percent_change_of_axes_for_1_percent_of_volume": {"a": 0.28, "b": 0.3, "c": 0.32}}, "ground_state": {"method": "r²SCAN", "program": "dft", "energy_above_hull_meV_per_atom": 45, "magnetic_order": "none"}, "notes_on_the_results": {"notes": ["A separate calculation of its harmonic spectrum, by frozen waves, found no imaginary mode at its own wavevectors.", "The remaining notes are on the crystal's structure and ground state.", "Another structure of this formula, one from the Materials Project in space group P1, lies 12 meV per atom below the crystal."]}, "run_times": {"this_property": ["r²SCAN relaxation in a fixed cell, 7 runs (9 atoms, 400 k-points): from 10 s (2 steps) to 27 s (5 steps) on 16 vCPUs (AMD EPYC), summing to 2.1 min.", "r²SCAN DFPT Γ-point phonons with their ground state, 3 runs (9 atoms, 108 k-points): 14 to 17 s each on 16 vCPUs (AMD EPYC), summing to 46 s.", "Together these used 46 vCPU-minutes."]}}